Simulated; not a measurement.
{"formula": "BaNbO3", "space_group": "Pm-3m", "property": "surface energy and work function", "of": {"face": "(1 0 0)", "terminations": ["NbO2, with BaO at 2.05 Å beneath it as cut", "BaO, with NbO2 at 2.05 Å beneath it as cut"]}, "method": {"name": "r²SCAN on a slab", "program": "dft", "known_error": "In our r²SCAN tests, work functions were 0.2 eV too low on average and up to 0.7 (37 faces of 16 crystals), and five elements' mean surface energies within 21% of measurement; compounds' are untested."}, "notes": ["The surface stress is rough: in our test on one face of a metal, it went from 0.8 to 1.9 N/m with the mesh and the thickness.", "The cut breaks 23.8 Ba–O (2.90 Å) and 5.9 Nb–O (2.05 Å) bonds per nm², for the two new faces together.", "The slab's two sides differ, so its energy and stress are their means, and any pair of numbers is in the order of the terminations.", "The slab is bare and stoichiometric. A learned potential (PET-OMat) chose its cut and starting positions, from which r²SCAN relaxed it, with its middle held. A reconstruction may have been missed, and no other thickness was tried."], "caution": "Some of these results are doubtful; see the notes after them.", "structure": {"cell": {"a": 4.1}, "sites": [["Ba", "1a", 0, 0, 0], ["Nb", "1b", 0.5, 0.5, 0.5], ["O", "3c", 0, 0.5, 0.5]], "relaxed_in": "r²SCAN", "starting_structure": "a calculated one from the Materials Project", "slab": {"atoms": 20, "thickness_A": 16.4, "surface_cell": {"a": 4.1, "b": 4.1, "gamma": 90.0}}}, "values": {"mean_surface_energy_J_per_m2": 1.27, "work_function_eV": null, "mean_tensile_surface_stress_averaged_over_directions_N_per_m": 2.4, "outer_atoms_move_out_from_slab_middle_A": [{"Nb": -0.11, "O": -0.04}, {"Ba": -0.08, "O": -0.05}]}, "ground_state": {"method": "r²SCAN", "program": "dft", "energy_above_hull_meV_per_atom": 0, "magnetic_order": "none"}, "notes_on_the_results": {"notes": ["The slab holds its electrons so weakly that some spill across the vacuum. So its levels are unreliable, and aren't given as values."]}, "run_times": {"this_property": ["The learned potential PET-OMat, first guess at the structure, which DFT may not use (5 atoms): 10 s on 4 vCPUs (AMD EPYC).", "The learned potential PET-OMat, screening and relaxations of candidate slabs, 3 runs (at most 112 atoms): from 34 s (1 face) to 2.5 min (7 faces) on 16 vCPUs (AMD EPYC), summing to 3.6 min.", "r²SCAN relaxation in a fixed cell, 5 runs (cell with vacuum): from 42 s (20 atoms, 81 k-points, 4 steps) to 14 min (60 atoms, 28 k-points, 10 steps) on 16 vCPUs, summing to 20 min.", "r²SCAN single point, 6 runs: from 15 s (20 atoms, 196 k-points, cell with vacuum) to 2.7 min (60 atoms, 60 k-points, cell with vacuum) on 16 vCPUs (AMD EPYC), summing to 5.9 min.", "r²SCAN single point, 3 runs (5 atoms): from 26 s (2,800 k-points) to 43 s (3,220 k-points) on 4 vCPUs, summing to 1.7 min.", "Together these used 8.1 vCPU-hours.", "These runs were for 5 cuts of its faces together."]}}